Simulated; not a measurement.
{"title": "Diffusion of Pd through C49 TiSi₂, by Ti vacancies", "series": ["Guests in C49 TiSi₂, on the Ti site", "Pd in silicides, on a metal's site"], "method": "Plane-wave PAW DFT in our DFT code, in a neutral periodic cell of the ideal crystal, of fixed size, at 0 K, with no zero-point energy or spin–orbit coupling. The learned potential PET-OMat-S 1.0 proposed starting structures, and gives none of the values. r²SCAN relaxed them with quicker settings: a 2×2×2 k-mesh, a smearing of 0.2 eV, coarser grids, larger cores for a host's late metals, and plane waves that fade out around 390 eV. r²SCAN's energies are single points at those structures, on a 5×5×5 mesh (interpolated from a coarser one) with that cutoff at 390 eV and a search for lower electronic and magnetic states, and are extrapolated from a smearing of 0.1 eV to none. PBEsol, RPBE and optB86b-vdW gave single points on the coarse mesh, with spin only where r²SCAN has moments and with those structures stretched to each one's own lattice, and take r²SCAN's correction for the mesh.", "search": "The potential found 24 forms and tried 170 paths between them. r²SCAN then made 23 relaxations, screened the saddles that could matter by single points, and made 22 climbing-image elastic bands, from bent starts. No saddle's vibrations were calculated. The search allows one vacancy, within 6.0 Å of the guest, and at most one host atom on a wrong site, so it leaves out clusters of vacancies. This is diffusion through the perfect lattice, while in a real film grain boundaries are often much faster.", "definitions": "The migration barrier is the highest saddle of the lowest path found on which the guest can travel without end, over the defect's lowest form. The pair has to travel as a whole, so the vacancy must also get round the guest, or leave it and come back. A binding energy is positive where the two attract. The activation energies are the highest saddle over the lone guest on its site, with and without the cost of making the vacancy, and hold at low temperature while few guests are paired. But where a vacancy costs less than the binding energy, most guests on these sites are paired in equilibrium, so the one with equilibrium vacancies counts from the pair, and equals the migration barrier. Clusters aren't allowed for. A guest that prefers another sort of site has to pay that difference too. A removed host atom goes to a reservoir at either of two limits. Each is where the host meets that pure element (hexagonal close-packed Ti; diamond-cubic Si) or, if that comes first, where the other element's vacancies cost nothing. Each method has its own limits, which are named as in r²SCAN. These are outer bounds, which ignore antisites, the host's other compounds and any that the guest would form. A relaxation volume is by how much the defect would swell the crystal at a fixed shape (which the bulk modulus also assumes), and directions are on the conventional cell's three axes.", "known_errors": "Against measurements, the main method's activation energies with equilibrium vacancies, taken at a pure element's chemical potential or midway between the two and not at these records' narrower limits, were 51% off on average (2.25 eV, and at worst 101% too high, for Mo in MoSi₂) for 10 cases in TiC, ZrC, NbC, NiAl, MoSi₂, TiSi₂, CoSi₂ and TiN, and 9 were too high. That misses our mark for the values. The other functionals erred alike. The cell's size and the search's limits explain a part. The rest, which wasn't tested, is probably that real samples are off stoichiometry, and diffuse by clusters of defects or along boundaries. So diffusion in a real film may be many decades faster. The barrier wasn't checked apart from the other terms. In tests, a final mesh 1.6 times as dense moved 9 barriers by 0.01 eV on average (0.4% of their size, and 0.03 eV at most), and 21 vacancies' formation energies by 0.03 eV on average (1.4% of their size, and 0.13 eV at most). Cells of twice the size moved 14 barriers by 0.09 eV on average (3.0% of their size, and 0.39 eV at most), and 12 vacancies' formation energies by 0.07 eV on average (2.3% of their size, and 0.29 eV at most). VASP in our DFT code's place moved 7 barriers by 0.01 eV on average (0.3% of their size, and 0.02 eV at most), and 4 vacancies' formation energies by 0.01 eV on average (0.3% of their size, and 0.02 eV at most). The search can miss a lower path or form. Of 53 routes that a test searched again, twice as hard and with other potentials, 4 ended with a saddle or a resting form over 0.1 eV lower, and 2 with one that much higher, by up to 23% of the barrier. Binding energies are less sure in proportion. The denser mesh moved 7 of them by 0.03 eV on average (9% of their size, and 0.06 eV at most), and the larger cells moved 10 by 0.04 eV (10%, and 0.14 eV at most).", "host": {"name": "C49 TiSi₂", "structure": "ZrSi₂ type (C49)", "space_group": "Cmcm (63)", "r²SCAN lattice constants, Å": [3.527, 13.514, 3.565], "r²SCAN bulk modulus, GPa": 139, "supercell": "120 sites, at least 13.2 Å from their images", "formation energy, eV per atom": {"r²SCAN": -0.55, "PBEsol": -0.67, "RPBE": -0.52, "optB86b-vdW": -0.57}, "r²SCAN mean Bader charges, e": {"Ti": 1.25, "Si": -0.62}, "r²SCAN chemical potentials, in eV from the pure elements'": {"Ti-rich (where Si vacancies cost nothing)": {"Ti": -0.25, "Si": -0.71}, "Si-rich": {"Ti": -1.66, "Si": 0.0}}}, "values": {"migration barrier, eV": {"r²SCAN": 4.18, "PBEsol": 4.0, "RPBE": 3.81, "optB86b-vdW": 3.95}, "vacancy's formation energy, eV": {"against pure Ti": {"r²SCAN": 2.93, "PBEsol": 2.94, "RPBE": 2.59, "optB86b-vdW": 2.79}, "Ti-rich (where Si vacancies cost nothing)": {"r²SCAN": 2.69, "PBEsol": 2.94, "RPBE": 2.4, "optB86b-vdW": 2.79}, "Si-rich": {"r²SCAN": 1.27, "PBEsol": 0.93, "RPBE": 1.03, "optB86b-vdW": 1.09}}, "activation energy with equilibrium vacancies, eV": {"Ti-rich (where Si vacancies cost nothing)": {"r²SCAN": 6.69, "PBEsol": 6.68, "RPBE": 6.04, "optB86b-vdW": 6.54}, "Si-rich": {"r²SCAN": 5.28, "PBEsol": 4.66, "RPBE": 4.66, "optB86b-vdW": 4.84}}, "binding energy of the lowest pair, eV": {"r²SCAN": 0.18, "PBEsol": 0.26, "RPBE": 0.18, "optB86b-vdW": 0.21}, "activation energy at a fixed concentration of vacancies, eV": {"r²SCAN": 4.0, "PBEsol": 3.74, "RPBE": 3.63, "optB86b-vdW": 3.75}, "r²SCAN binding energy of a pair 5.02 Å apart, partly with the quicker settings, eV": 0.01, "the path's highest hop that moves the guest": {"in which": "an atom of Ti moves 3.3 Å and the guest moves 1.05 Å", "its top over the lowest pair, eV": {"r²SCAN": 4.18, "PBEsol": 4.0, "RPBE": 3.81, "optB86b-vdW": 3.95}}, "directions": "That barrier is for travel along [0 0 1] or any equivalent. A vacancy that goes further than 6.0 Å from the guest wasn't tried, and might open more directions at that barrier.", "migration barrier within the (0 1 0) plane or any equivalent (an upper bound), eV": {"r²SCAN": 4.79, "PBEsol": 4.93, "RPBE": 4.43, "optB86b-vdW": 4.62}, "migration barrier in all three dimensions (an upper bound), eV": {"r²SCAN": 6.01, "PBEsol": 6.39, "RPBE": 5.64, "optB86b-vdW": 5.93}, "agreement": "r²SCAN, PBEsol, RPBE and optB86b-vdW put the migration barrier from 3.81 to 4.18 eV, a spread of 9% of r²SCAN's value."}, "rates": {"about": "Each is log₁₀ of a rate in s⁻¹, as ν exp(−E/kT) with that functional's energy. ν is 5.6 THz, the frequency in a sine-shaped well of the limiting hop's r²SCAN height, length and mass. That leaves out the entropy and the number of equivalent hops, which can add two or more decades, and an error of 0.1 eV is 0.75 decades at 400 °C.", "one pair's passages over the highest saddle": {"100 °C": {"r²SCAN": -43.8, "PBEsol": -41.2, "RPBE": -38.8, "optB86b-vdW": -40.7}, "400 °C": {"r²SCAN": -18.6, "PBEsol": -17.2, "RPBE": -15.8, "optB86b-vdW": -16.9}, "800 °C": {"r²SCAN": -6.9, "PBEsol": -6.0, "RPBE": -5.2, "optB86b-vdW": -5.8}}}, "the lowest form, in r²SCAN": {"form": "The guest lies off the sites, 0.73 Å from the nearest. Empty sites: Ti (0.7 Å from the guest), Ti (4.3 Å from the guest).", "guest's nearest atoms' distances, Å": {"Si": [2.37, 2.38, 2.46, 2.5, 2.65, 2.75, 2.85, 2.96], "Ti": [3.05]}, "guest's Bader charge, e": -0.79, "guest's Bader volume, Å³": 17.1, "guest's moment, μB": 0.0, "relaxation volume, Å³": -0.6, "atoms around the guest (x y z from it, Å)": "Si 1.76 0.59 1.47; Si -0.39 -1.94 1.32; Si 1.44 -1.91 -0.59; Si -2.10 0.74 1.15; Si 1.35 2.22 -0.53; Si 1.26 0.72 -2.33; Si -2.14 -1.78 -0.59; Si -0.40 -1.74 -2.36; Ti -0.35 0.15 3.02; Ti 3.15 0.14 -0.61; Ti -0.41 2.96 1.19; Si -2.09 0.71 -2.35; Si -2.16 2.32 -0.63"}, "the highest saddle, in r²SCAN": {"on a hop in which": "an atom of Ti moves 3.3 Å and the guest moves 1.05 Å", "guest's nearest atoms' distances, Å": {"Si": [2.32, 2.35, 2.41, 2.41, 2.55, 2.69, 2.95, 2.95], "Ti": [2.95]}, "guest's Bader charge, e": -1.02, "guest's Bader volume, Å³": 17.1, "guest's moment, μB": 0.0, "relaxation volume, Å³": 8.1, "atoms around the guest (x y z from it, Å)": "Si 1.75 0.90 1.22; Si -0.13 -1.96 1.28; Si -1.95 0.88 1.11; Si -1.29 0.42 -1.99; Si 1.65 -1.84 -0.63; Si -1.92 -1.77 -0.65; Si 1.51 0.77 -2.41; Ti -0.14 0.20 2.94; Si 1.62 2.38 -0.66; Si -0.17 -1.76 -2.52; Ti -0.16 2.98 1.10; Si -2.03 2.49 -0.76; Ti 3.37 0.20 -0.67"}, "path": {"about": "Energies here are r²SCAN's with the quicker settings, over form A, which is the lowest with the final ones. These hops can be repeated without end, and each round advances the guest by 1.78 Å along [0 0 1] on average.", "forms": {"A": {"energy, eV": 0.0, "form": "The guest lies off the sites, 0.73 Å from the nearest. Empty sites: Ti (0.7 Å from the guest), Ti (4.3 Å from the guest)."}, "B": {"energy, eV": 1.66, "form": "The guest lies off the sites, 1.87 Å from the nearest. Empty sites: Ti (2.8 Å from the guest), Ti (2.8 Å from the guest)."}, "C": {"energy, eV": 0.12, "form": "The guest is on a site of Ti, 0.55 Å from its centre. Empty site: Ti (5.2 Å from the guest)."}, "D": {"energy, eV": 0.06, "form": "The guest is on a site of Ti, 0.61 Å from its centre. Empty site: Ti (4.7 Å from the guest)."}}, "hops": [{"from": "A", "to": "B", "in which": "the guest moves 2.13 Å", "top, eV": 2.82}, {"from": "B", "to": "A", "in which": "the guest moves 2.13 Å", "top, eV": 2.82}, {"from": "A", "to": "C", "in which": "an atom of Ti moves 3.3 Å and the guest moves 1.05 Å", "top, eV": 4.18}, {"from": "C", "to": "D", "in which": "the guest moves 0.85 Å", "top, eV": 0.12}, {"from": "D", "to": "D", "in which": "the guest moves 4.71 Å", "top, eV": 3.8}, {"from": "D", "to": "C", "in which": "the guest moves 0.85 Å", "top, eV": 0.12}, {"from": "C", "to": "A", "in which": "an atom of Ti moves 3.3 Å and the guest moves 1.05 Å", "top, eV": 4.18}]}, "run_times": ["r²SCAN relaxation of the perfect supercell, in our DFT code (120 atoms): 64 s on 16 vCPUs (AMD EPYC).", "r²SCAN single points at the full cutoff, on the fine mesh with a search for lower electronic states, and on the coarse mesh, in our DFT code, 10 runs (119 to 120 atoms): 25 to 40 s each on one H100.", "single points in PBEsol, RPBE, optB86b-vdW, in our DFT code, 4 runs (119 to 120 atoms): 10 to 36 s each on one H100.", "relaxations of a reference crystal or molecule in each functional, in our DFT code, 8 runs (1 to 8 atoms): 5 to 69 s each on 8 vCPUs (AMD EPYC, Intel Xeon).", "a search for forms and paths with the learned potential PET-OMat-S 1.0, which only proposes structures (119 atoms): 1,979 s on 8 vCPUs (AMD EPYC).", "a stretch of the search for the lowest path, which is many r²SCAN relaxations and elastic bands, in our DFT code (119 atoms): 587 s on one H100.", "a search for single sites' forms with the learned potential PET-OMat-S 1.0, which only proposes structures, 2 runs (119 to 120 atoms): 89 to 320 s each on 4 vCPUs (AMD EPYC).", "r²SCAN relaxations of one site, in our DFT code, 2 runs (119 to 120 atoms): 76 to 164 s each on 8 vCPUs (AMD EPYC, AMD EPYC 9755)."]}